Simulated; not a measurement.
{"formula": "Zr3AgZn2", "space_group": "P4/mmm", "property": "orbital make-up of the electronic states", "method": {"name": "r²SCAN, with Löwdin's projections of the states", "program": "our DFT code", "known_error": "In our tests on 61 crystals, our DFT code and VASP agreed within 0.05 eV on a centre and 1 point on a share nine times in ten, but another choice of orbitals often changes a share by 10 to 60% of itself, and typically moves a centre by 0.1 eV, or by 0.3 for an early metal's d and 0.7 for a metal's p."}, "notes": ["Our DFT code projects the states on free atoms' orbitals, made orthogonal by Löwdin's method, and our own script averages over energy, so counts and shares are approximate.", "A shell's centre is the mean energy of the middle 80% of its filled states, over all its element's atoms, and its marks are the means around their 10% and 90% points. Its count includes its share of the bonds, so a formally empty shell has one too.", "In our tests against measurement (in arXiv:1505.05245 and arXiv:2007.11150), r²SCAN put the d states of Zn and Cd 1.6 to 3.2 eV too high.", "Energies are from the Fermi level, and states are counted down to −12 eV, or −17 for Zr 4d and Zn 3d. A shell may have gaps between its marks, so its centre is a mean and needn't be a level. Weight in a distant band can pull a mark far out, and the centre too.", "Densities of states are of both spins, and are converged to about 5%, except beside narrow peaks and in dips. Those at the Fermi level are averaged over about 0.1 eV, so beside a steep edge they take in its tail.", "The rest of the states lies in shells that aren't named, such as most elements' outer s, or in no orbital, as between the atoms. Most metals' empty p shells aren't projected on, so their neighbours' counts and shares take in part of that weight."], "structure": {"cell": {"a": 3.283, "c": 10.534}, "sites": [["Zr", "1a", 0, 0, 0], ["Zr", "2g", 0, 0, 0.3212], ["Ag", "1d", 0.5, 0.5, 0.5], ["Zn", "2h", 0.5, 0.5, 0.1623]], "relaxed_in": "r²SCAN", "starting_structure": "a calculated one from the Alexandria database"}, "values": {"filled_shells": {"Zr 4d": {"electrons_per_atom": 3.4, "centre_eV": -1.7, "lower_mark_eV": -5.0, "upper_mark_eV": -0.3}, "Ag 4d": {"electrons_per_atom": 9.7, "centre_eV": -5.31, "lower_mark_eV": -5.8, "upper_mark_eV": -4.4}, "Zn 3d": {"electrons_per_atom": 9.9, "centre_eV": -7.32, "lower_mark_eV": -7.5, "upper_mark_eV": -7.1}}, "states_at_the_fermi_level_per_eV_per_atom": 0.54, "mean_states_per_eV_per_atom_in_ranges_from_the_fermi_level": {"−1.5 to 0 eV": 0.79, "−0.3 to 0 eV": 0.6, "0 to 0.3 eV": 0.63, "0 to 1.5 eV": 0.75}, "shares_at_the_fermi_level_percent": {"Zr 4d": 77, "Ag 4d": 3, "the rest": 20}, "states_at_the_fermi_level_per_eV_per_atom_of_its_element": {"Zr 4d": 0.84, "Ag 4d": 0.083, "Zn 3d": 0.008}}, "ground_state": {"method": "r²SCAN", "program": "our DFT code", "energy_above_hull_meV_per_atom": 56, "magnetic_order": "none"}, "notes_on_the_results": {"notes": ["Within 1.5 eV of the Fermi level the density of states, per eV and atom and averaged over about 0.1 eV, is highest (1.25) at −0.55 eV. It stays above half of that from −1.33 to −0.23 eV. Within 1.5 eV of the Fermi level it is lowest (0.47) at the lower end of that range."]}, "run_times": {"this_property": ["Our DFT code, r²SCAN single point with density of states (6 atoms, 484 k-points, 2,800-point k-mesh for the density of states): 29 s on 4 vCPUs (AMD EPYC)."]}}